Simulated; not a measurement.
{"formula": "Ag2Zn", "space_group": "P-3m1", "property": "electric field gradients and quadrupole couplings", "method": {"name": "r²SCAN", "program": "dft", "known_error": "In our tests on 74 crystals, 83 quadrupole couplings of various elements lay typically 10% from the measured ones, and within 25% four times in five, though small ones can be far off."}, "notes": ["The gradients are for atoms at rest. Vzz is the tensor's principal value of largest size. A coupling is the size of eQVzz/h, for the isotope's tabulated quadrupole moment Q (Stone, IAEA, INDC(NDS)-0833, 2021)."], "caution": "Some of these results are doubtful; see the notes after them.", "values": {"sites": {"Ag": {"Vzz_1e21_V_per_m2": -2.05, "asymmetry": 0.0}, "Zn": {"Vzz_1e21_V_per_m2": 2.98, "asymmetry": 0.0, "Vzz_axis": "along c (towards a neighbouring Zn)", "isotope": "67Zn", "quadrupole_coupling_size_MHz": 8.78, "highest_NQR_line_MHz": 2.63}}}, "structure": {"cell": {"a": 4.45, "c": 2.844}, "sites": [["Ag", "2d", "1/3", "2/3", 0.2786], ["Zn", "1a", 0, 0, 0]], "relaxed_in": "r²SCAN", "starting_structure": "a calculated one from the Alexandria database"}, "ground_state": {"method": "r²SCAN", "program": "dft", "energy_above_hull_meV_per_atom": 31, "magnetic_order": "none"}, "notes_on_the_results": {"notes": ["At Ag, a coarser mesh of k-points may change the gradient by up to a quarter, or by 0.04 × 10²¹ V/m² where it is small.", "The remaining notes are on the crystal's structure and ground state.", "The crystal lies 31 meV per atom above another structure of this formula, one from Alexandria in space group P-62m."]}, "run_times": {"this_property": ["r²SCAN single point with electric field gradients (3 atoms, 24,375 k-points): 22 s on 16 vCPUs (Intel Xeon).", "r²SCAN single point with electric field gradients (3 atoms, 7,776 k-points): 28 s on 4 vCPUs (Intel Xeon).", "Together these used 7.7 vCPU-minutes."]}}